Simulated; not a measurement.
{"film": "amorphous In–Ga–Zn oxide (In:Ga:Zn = 3:1:2)", "defect": "one added H", "method": "Plane-wave PAW DFT in VASP 6.6.1, with the potentials In_d, Ga_d_GW, Zn, O and H, at 450 eV, in a periodic amorphous cell of about 72 metal atoms, made self-consistent at the one k-point (¼, ¼, ¼). Each run begins with a rough one in PBEsol, which in a charged cell gives a BRMIX warning, as it starts from neutral atoms. Every run is a single point at a structure that r²SCAN relaxed in our DFT code, in a cell that a learned potential had quenched. A defect's structure is a minimum from a search about one site. It needn't be the lowest there, nor its charge the stable one. The cell has one defect for about 100 O, and a uniform background cancels any charge. Its O are matched to the perfect film's by the least movement, which also names any vacant site, and a distance from the defect is from the nearest of that site and its H. r²SCAN and LAK are meta-GGAs, and HSE06 is a screened hybrid. A quadrupole coupling, as NMR sees it, is C_Q = eQV_zz/h, where V_zz is the largest principal value in size of the electric field gradient at the nucleus, with the atoms at rest and no spin. η is that tensor's asymmetry, from 0 to 1, and near 1 the sign of C_Q means little. Q is 2.85783 for ²H, −25.58 for ¹⁷O, 772 for ¹¹⁵In, 107 for ⁷¹Ga and 122 for ⁶⁷Zn, in mb (Pyykkö, Mol. Phys. 116, 1328, 2018), the last good to 8%. The cores are frozen, so their polarisation is left out. The atoms described are any H, any hydroxyl's O, the nearest metal to any H on metal and, where electrons are trapped, the nearby metal or pair of metals whose spheres gain most s electrons in r²SCAN. Beside an H, those must also match the metals that hold the electrons in our DFT code. If that leaves no O or no metal, the most changed one is added, which is that within 4 Å whose 1s level the defect moves most, up or down. In, Ga and Zn count as bonded to O within 2.65, 2.35 and 2.5 Å, and to H within 2.45, 2.2 and 2.25, and H to O within 1.3.", "film's_making": "The film is modelled by 7 cubic, periodic and stoichiometric cells of 168 atoms, with no surface and no hydrogen of their own. A learned potential cooled each from a melt, at 10 K/ps from 1,900 to 700 K, at no pressure. 1 more of this film's cells was dropped for beginning to crystallise. r²SCAN relaxed the cells to zero pressure, though a cube keeps a shear stress of about 1 GPa, and aged them: it put a vacancy (neutral, and +2) or a proton at each O, or a hydride beside each metal atom, relaxed, undid that and relaxed again, and kept any form that was over 0.04 eV lower with no O–O or metal–metal bond. A wider search can still find lower ones. A sputtered or ALD film isn't made so, and its structure may differ.", "known_errors": "Against PySCF's r²SCAN with all electrons in 11 small molecules, the gradients at In, Ga and Zn were on average 10 to 12% too small with the usual potentials, and 2 to 4% with semicore ones, which free the next s and p shells. With either they were about 4% too small at O, and 3% too large at H. In four cells of amorphous InGaZnO₄, semicore potentials raised In's by 10%, Ga's by 9% and Zn's by 4%. No value here is corrected for that. In five defects' cells with the usual potentials, a cutoff of 600 eV or four k-points moved an element's in r²SCAN by under 1% on average. No larger cell was tried, and no second code has repeated a film.", "lab_check": "Against seven measured couplings of Zn, Ga and O in crystalline oxides and hydroxides, r²SCAN's median miss was 20%, which misses our bar of 15%, LAK's 20% and HSE06's 18%. r²SCAN's were 20 to 26% too small at three Ga, 43% at the one Zn, and up to 17% too large at three O. With semicore potentials, which we tried afterwards, its median miss was 18%. We found none at In or H, or in a film.", "series": "Quadrupole couplings: added H atoms in amorphous In–Ga–Zn oxide (In:Ga:Zn = 3:1:2)", "cell": {"name": "cell 1, site 101", "atoms_with_no_defect": "In36 Ga12 Zn24 O96", "side_Å": 12.97, "film's_density_g/cm³": 6.19}, "charge": "−1", "hydrogen_is": "H on metal", "atoms_within_4_Å_of_the_defect_or_described_below,_by_their_numbers_in_this_cell,_xyz_in_Å": "H 168: 0.00 0.00 0.00; In 20: 1.49 0.85 -0.31; O 106: -0.04 -0.77 2.41; O 141: 1.26 0.72 -2.42; O 138: -2.86 -0.48 0.15; Ga 39: 1.49 -1.68 1.87; O 85: 2.62 -0.35 1.29; O 81: 1.12 -2.70 0.40; O 148: -1.81 1.21 -2.01; In 7: -1.94 -1.37 1.78; O 101: -1.58 2.48 0.99; O 123: 0.72 3.02 -0.69; O 126: -0.25 -2.24 -2.44; In 3: -1.68 -0.67 -2.82; In 19: -2.99 1.60 -0.23; In 12: -0.14 2.39 -2.49; In 1: -0.43 -3.45 -0.70; O 88: 2.82 2.18 0.62; O 133: -2.03 -3.19 0.60; Ga 36: -0.23 3.87 0.67; Ga 45: 0.34 0.20 3.93", "about_this_form": ["This form came from a search for H on metal, which usually isn't the lowest at this charge: in r²SCAN a hydroxyl beside a metal–metal bond is often lower."], "nuclei": [{"nucleus": "²H of atom 168", "is": "an H on metal", "neighbours_(and_how_many_O_each_metal_has)": "In at 1.74 Å (4 O); nearest O at 2.53 and 2.82 Å", "C_Q_MHz": {"r²SCAN": 0.059, "LAK": 0.062, "HSE06": 0.06}, "η": {"r²SCAN": 0.06, "LAK": 0.07, "HSE06": 0.06}}, {"nucleus": "¹⁷O of atom 85", "is": "the most changed O within 4 Å", "neighbours_(and_how_many_O_each_metal_has)": "Ga at 1.84 Å (4 O), Ga at 2.05 Å (5 O), Zn at 2.07 Å (5 O), In at 2.30 Å (4 O)", "from_the_defect_Å": 2.94, "in_the_perfect_film": "Ga at 1.86 Å (4 O), Ga at 2.12 Å (5 O), Zn at 2.14 Å (5 O), In at 2.19 Å (5 O)", "moved_from_there_Å": 0.25, "in_the_perfect_film_in_r²SCAN": {"C_Q_MHz": 3.19, "η": 0.99}, "C_Q_MHz": {"r²SCAN": -3.21, "LAK": -3.04, "HSE06": -3.32}, "η": {"r²SCAN": 0.59, "LAK": 0.57, "HSE06": 0.61}}, {"nucleus": "¹¹⁵In of atom 20", "is": "the nearest metal to an H on metal", "neighbours": "O at 2.09, 2.13, 2.30 and 2.34 Å; H at 1.74 Å; nearest metal Ga at 3.07 Å", "from_the_defect_Å": 1.74, "in_the_perfect_film": "O at 2.05, 2.06, 2.19, 2.30 and 2.32 Å; nearest metal Zn at 2.94 Å", "moved_from_there_Å": 0.94, "in_the_perfect_film_in_r²SCAN": {"C_Q_MHz": -429, "η": 0.34}, "C_Q_MHz": {"r²SCAN": 418, "LAK": 409, "HSE06": 438}, "η": {"r²SCAN": 0.92, "LAK": 0.93, "HSE06": 0.91}}], "other_atoms_within_4_Å": {"columns": "the atom (and its neighbours), its distance from the defect in Å, C_Q in MHz in the perfect film in r²SCAN, the same here in r²SCAN, LAK and HSE06, and η here in r²SCAN", "rows": ["O 106 (InGa2) 2.53 5.40 6.21 5.88 6.41 0.16", "O 141 (In2Zn) 2.82 3.75 3.56 3.33 3.77 0.19", "O 138 (In3) 2.90 4.21 3.88 3.60 4.11 0.86", "Ga 39 (4 O) 2.92 10.2 -9.6 -9.6 -10.1 0.90", "O 81 (In2Ga) 2.95 5.38 5.48 5.01 5.75 0.44", "O 148 (In3) 2.96 6.13 6.26 5.88 6.52 0.44", "In 7 (5 O) 2.97 -220 -211 -209 -223 0.48", "O 101 (In2Ga) 3.11 4.84 4.64 4.28 4.87 0.41", "O 123 (In3Ga) 3.18 -3.02 -2.96 -2.80 -3.10 0.56", "O 126 (In3Zn) 3.32 2.22 2.29 2.16 2.33 0.32", "In 3 (4 O) 3.35 266 -275 -270 -293 0.94", "In 19 (5 O) 3.40 -240 -208 -205 -220 0.10", "In 12 (5 O) 3.45 -134 -140 -140 -147 0.40", "In 1 (5 O) 3.55 130 128 127 136 0.86", "O 88 (In2Ga) 3.62 4.33 4.54 4.21 4.81 0.30", "O 133 (In4) 3.83 2.96 2.56 2.37 2.71 0.56", "Ga 36 (5 O) 3.93 -14.8 -14.9 -15.0 -15.4 0.60", "Ga 45 (4 O) 3.95 -16.9 -18.5 -18.4 -19.3 0.73"]}, "run_times": ["r²SCAN ground state, with core levels and field gradients, in VASP, 2 runs (168 to 169 atoms): 529 to 959 s each on 16 vCPUs (AMD EPYC).", "LAK ground state, with core levels and field gradients, in VASP (169 atoms): 844 s on 16 vCPUs (Intel Xeon).", "HSE06 ground state, with core levels and field gradients, in VASP (169 atoms): 3,203 s on 16 vCPUs (AMD EPYC)."]}